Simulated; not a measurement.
{"molecule": "OsF3", "what": "The cross section and rate for the ionisation of osmium trifluoride by electrons, with its polarisability, in the gas", "formula": "F3Os", "about": "Each species is calculated as one molecule in vacuum, in its lowest form found. Molecules are chosen to fill series, and some have never been made.", "series": ["The ions of MF3, in the gas", "The ions of OsX3, in the gas", "The ions of OsFₙ, in the gas"], "method": {"structure": "The lowest form found of the neutral, a quartet, from starts that the learned potential OrbMol-v2 proposed. It was relaxed in ωB97X-D3(BJ), in PySCF.", "cross_section": "The binary-encounter-Bethe (BEB) model of Kim and Rudd (Phys. Rev. A 50, 3954), a formula with no fitted constant, on the binding and kinetic energies of Hartree–Fock orbitals from PySCF 2.15.1. Those are in def2-TZVP. The level with the largest share (99%) of the orbital that ωB97X-D3(BJ)'s ion lacks is moved to ωB97M-V's vertical ionisation energy, as is any that lies above that, and the others keep Hartree–Fock's energies, which are often too deep. The rates depend strongly on those levels, so they're rougher than the peak. It's the total over all the ions that a collision gives, but leaves out excitation followed by autoionisation. Orbitals of like energies are listed together. Atoms beyond Ne have that basis uncontracted, and SBKJC core potentials, after Huo and Kim (Chem. Phys. Lett. 319, 576). Ionisation from those cores is left out.", "on_G₀W₀'s_levels": "The same sum, on ωB97X-D3(BJ)'s orbitals in that basis, with their binding energies from PySCF's G₀W₀ (density-fitted, by analytic continuation), and with no level moved. Each estimates a band of the photoelectron spectrum, without spin–orbit coupling, though beyond about 20 eV a real band often breaks up into satellites. Levels that DFT puts deeper than 40 eV only keep DFT's energies, and are marked so. A level's make-up is Löwdin's, in the free atoms' orbitals. Each spin has levels of its own, which only roughly stand for the ion's multiplets.", "dipole_and_polarisability": "ωB97M-V without its VV10 term, in PySCF, with all electrons in x2c-TZVPPall and diffuse functions. The polarisability is the electronic part alone, from the dipole in small static fields."}, "checks_against_measurements": ["On 1 measured peak cross section of a transition metal's compound, BEB on Hartree–Fock's levels is off by 0.30 Å² (2.0%), but that is too few to judge. BEB on G₀W₀'s levels is off by 9.7%.", "The rates, and the cross sections away from the peak, aren't checked.", "On 23 measured first photoelectron bands of transition metals' compounds (mostly closed shells), G₀W₀ is off by a mean of 0.25 eV (2.6%) and at most 0.7 eV, which passes the limit of 5% that was set beforehand. Their deeper levels aren't checked.", "On 16 measured polarisabilities (of hydrides, halides, three metallocenes and OsO4), ωB97M-V is off by a mean of 0.31 Å³ (3.6%), which passes the limit of 6% that was set beforehand, as do its trends. It had no case like this one, so this counts as unchecked."], "vertical_ionisation_energy_eV": {"ωB97M-V": 10.52, "PBE0-D3(BJ)": 10.31, "r²SCAN-D4": 10.19, "B2GP-PLYP-D3(BJ)": 10.39, "CCSD(T)": 10.37}, "Hartree–Fock_orbitals_[binding_eV,kinetic_eV,electrons]": [[11.5, 49.7, 1, "moved to the ionisation energy"], [12.6, 59.4, 1], [13.6, 70.3, 1], [13.8, 79.0, 1], [14.6, 73.6, 1], [16.8, 85.4, 1], [17.4, 81.8, 3], [18.0, 82.0, 5], [18.4, 80.4, 2], [19.3, 75.7, 2], [19.8, 73.7, 3], [20.1, 77.5, 1], [21.3, 71.6, 1], [42.4, 106.9, 4], [43.2, 104.1, 2], [63.3, 57.2, 3], [68.9, 56.4, 3], [109.2, 43.2, 1], [113.3, 42.4, 1], [715.6, 1013.4, 6]], "BEB_cross_section_Å²": {"12 eV": 0.0663, "15 eV": 0.313, "20 eV": 1.12, "30 eV": 3.33, "50 eV": 5.63, "70 eV": 6.59, "100 eV": 7.05, "200 eV": 6.46, "500 eV": 4.27, "1000 eV": 2.72}, "its_peak": {"eV": 111, "Å²": 7.07}, "BEB_rate_coefficient_for_Maxwellian_electrons_m³_per_s": {"kT = 2 eV": {"value": 5e-17, "with_the_methods'_highest_and_lowest_ionisation_energies": [5e-17, 5.7e-17]}, "kT = 3 eV": {"value": 5.2e-16, "with_the_methods'_highest_and_lowest_ionisation_energies": [5.2e-16, 5.7e-16]}, "kT = 5 eV": {"value": 4.6e-15, "with_the_methods'_highest_and_lowest_ionisation_energies": [4.6e-15, 4.7e-15]}, "kT = 10 eV": {"value": 3.2e-14, "with_the_methods'_highest_and_lowest_ionisation_energies": [3.2e-14, 3.3e-14]}}, "on_G₀W₀'s_levels": {"G₀W₀_levels_[binding_eV,kinetic_eV,electrons,make-up]": [[9.9, 46.1, 1, "74% Os 5d, 23% Os 6s"], [10.7, 68.1, 1, "50% Os 5d, 29% F 2p"], [11.1, 78.5, 1, "67% Os 5d, 31% F 2p"], [11.3, 56.8, 1, "77% Os 5d"], [11.9, 72.3, 1, "73% Os 5d, 26% F 2p"], [14.7, 87.8, 1, "99% F 2p"], [15.3, 80.4, 2, "94% F 2p"], [15.4, 89.7, 1, "99% F 2p"], [15.8, 84.2, 3, "98% F 2p"], [16.0, 75.5, 1, "84% F 2p"], [16.2, 82.6, 3, "93% F 2p"], [16.4, 75.3, 1, "74% F 2p, 26% Os 5d"], [17.3, 74.3, 3, "72% F 2p, 24% Os 5d"], [17.9, 77.2, 2, "74% F 2p, 20% Os 5d"], [18.5, 74.7, 1, "69% F 2p, 26% Os 5d"], [36.8, 107.8, 5, "93% F 2s"], [37.5, 105.1, 1, "87% F 2s"], [57.1, 57.4, 1, "100% Os 5p", "DFT's"], [58.5, 57.0, 2, "98% Os 5p", "DFT's"], [60.1, 56.8, 2, "100% Os 5p", "DFT's"], [60.8, 56.6, 1, "98% Os 5p", "DFT's"], [99.9, 43.6, 2, "99% Os 5s", "DFT's"], [674.5, 1012.9, 6, "100% F 1s", "DFT's"]], "BEB_cross_section_Å²": {"10 eV": 0.00271, "12 eV": 0.204, "15 eV": 0.737, "20 eV": 2.24, "30 eV": 4.9, "50 eV": 7.47, "70 eV": 8.46, "100 eV": 8.82, "200 eV": 7.85, "500 eV": 5.08, "1000 eV": 3.21}, "its_peak": {"eV": 102, "Å²": 8.82}, "BEB_rate_coefficient_for_Maxwellian_electrons_m³_per_s": {"kT = 2 eV": 1.2e-16, "kT = 3 eV": 1.1e-15, "kT = 5 eV": 8.2e-15, "kT = 10 eV": 4.8e-14}, "agreement": "Its first level, at 9.95 eV, is 6% below ωB97M-V's vertical ionisation energy without its spin–orbit shift. Its peak is 25% above that on Hartree–Fock's levels, and its rate at kT = 3 eV is 113% above theirs."}, "in_ωB97M-V": {"dipole_moment_D": 1.13, "mean_polarisability_Å³": 5.76}, "atoms_in_ωB97X-D3(BJ)_Å": "Os 0.000 0.000 0.000; F -1.615 -0.696 0.560; F 0.632 -0.236 1.717; F 0.707 0.658 -1.589", "run_times": ["ωB97X-D3(BJ) relaxations of a neutral species, with its vibrations, and its single points in four functionals and with spin–orbit coupling, and its ions at that structure, its Hartree–Fock orbitals and its dipole in small fields, in PySCF (4 atoms): 1,248 s on 4 vCPUs (AMD EPYC).", "ωB97X-D3(BJ) single points of a neutral and its cation, with the neutral's Hartree–Fock orbitals and G0W0 levels, in PySCF (4 atoms): 44 s on 4 vCPUs (AMD EPYC)."]}